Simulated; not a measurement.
{"formula": "Hg3AsO4", "space_group": "P2_1/c", "property": "spin–orbit splittings at the band edges", "method": {"name": "r²SCAN with spin–orbit coupling", "program": "dft", "known_error": "In our tests on 11 semiconductors with no atom heavier than tellurium, r²SCAN's split-off energies were typically 5% under the measured ones (in Carrier and Wei, arXiv:cond-mat/0403409), while its gaps are usually too narrow, and its spin splittings have had only one test against measurement (Sakano et al., arXiv:1205.3005)."}, "notes": ["The bands, and so the gap, were made self-consistent with spin–orbit coupling, with no atom moved.", "The crystal has an inversion, which with time reversal keeps every level twofold, so no band's spins are split.", "Coordinates of k are in the reciprocal axes of the conventional cell."], "values": {"r²SCAN_gap_without_the_coupling_eV": 1.09, "r²SCAN_gap_with_the_coupling_eV": 1.09, "valence_top_at": "zone-boundary point k = (0.5, 0, 0)", "conduction_bottom_at": "Γ", "valence_spin_splitting_meV": 0, "valence_spin_splitting_coefficient_α_eV_Å": 0, "conduction_spin_splitting_meV": 0, "conduction_spin_splitting_coefficient_α_eV_Å": 0}, "structure": {"cell": {"a": 8.967, "b": 5.121, "c": 14.435, "beta": 122.71}, "sites": [["Hg", "4e", 0.036, 0.1511, 0.0801], ["Hg", "4e", 0.2777, 0.1569, 0.4634], ["Hg", "4e", 0.4492, 0.6624, 0.1241], ["As", "4e", 0.2301, 0.632, 0.2737], ["O", "4e", 0.0478, 0.5241, 0.155], ["O", "4e", 0.2231, 0.5374, 0.384], ["O", "4e", 0.236, 0.5395, 0.7704], ["O", "4e", 0.4141, 0.5105, 0.2809]], "relaxed_in": "r²SCAN", "starting_structure": "a measured one from the Crystallography Open Database"}, "ground_state": {"method": "r²SCAN", "program": "dft", "energy_above_hull_meV_per_atom": 0, "magnetic_order": "none"}, "notes_on_the_results": {"notes": ["Without the coupling, neither edge is a threefold level that lies clear of the other bands, so no split-off energy is given.", "The remaining notes are on the crystal's structure and ground state.", "At its size, the gap in r²SCAN is typically 20 to 40% too narrow, by our tests, and can be under half the real one."]}, "run_times": {"this_property": ["r²SCAN+SOC single point with band energies (32 atoms, 18 k-points, with a search for the band edges over many further k-points): 33 s on 16 vCPUs (AMD EPYC)."]}}